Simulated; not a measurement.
{"formula": "Ti6NbIn5", "space_group": "Cmmm", "property": "Bader charges", "method": {"name": "r²SCAN, with Bader's analysis of the density", "program": "our DFT code", "known_error": "In our tests on over 100 crystals, our DFT code's and VASP's mean charges of an element differed by 0.01 e in the median, and by about 0.3 e at most, in perchlorates, where our DFT code's match a calculation with all the electrons."}, "notes": ["Sites are numbered by element in the order of the structure's list, and are given only where an element's atoms differ by 0.05 e or more.", "A Bader charge is not an oxidation state: in a salt it's usually smaller, and in an alloy it also counts how the atoms share the space.", "Our own script averages the atoms' charges, and gives any maximum of the density on a bond between two like atoms of a non-metal or metalloid to those atoms.", "Electrons between the atoms, as in an electride, count as an atom's unless the density has a maximum there.", "The remaining notes are on the crystal's structure and ground state.", "r²SCAN can give a metal moments that are too large, or that the real one lacks, and can choose the wrong order."], "values": {"mean_charges_e": {"Ti": 0.86, "Nb": -0.52, "In": -0.93}, "charges_of_unlike_sites_e": {"In1": -0.78, "In2": -1.01, "In3": -0.94}, "mean_basin_volumes_Å3": {"Ti": 13.7, "Nb": 22.1, "In": 24.5}}, "structure": {"cell": {"a": 4.212, "b": 12.954, "c": 8.316}, "sites": [["Ti", "4k", 0, 0, 0.2325], ["Ti", "8n", 0, 0.3347, 0.2448], ["Nb", "2b", 0.5, 0, 0], ["In", "2c", 0.5, 0, 0.5], ["In", "4i", 0, 0.165, 0], ["In", "4j", 0, 0.1656, 0.5]], "relaxed_in": "r²SCAN", "starting_structure": "a calculated one from the Alexandria database"}, "ground_state": {"method": "r²SCAN", "program": "our DFT code", "energy_above_hull_meV_per_atom": 40, "magnetic_order": "antiferromagnetic"}, "run_times": {"this_property": ["Our DFT code, r²SCAN single point with Bader charges (12 atoms, 400 k-points, spin-polarised): 68 s on 16 vCPUs (AMD EPYC)."]}}